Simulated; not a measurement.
{"formula": "C19H12INO", "space_group": "P2_1", "property": "Bader charges", "method": {"name": "r²SCAN+rVV10, with Bader's analysis of the density", "program": "our DFT code", "known_error": "In our tests on over 100 crystals, our DFT code's and VASP's mean charges of an element differed by 0.01 e in the median, and by about 0.3 e at most, in perchlorates, where our DFT code's match a calculation with all the electrons."}, "notes": ["Sites are numbered by element in the order of the structure's list, and are given only where an element's atoms differ by 0.05 e or more.", "A Bader charge is not an oxidation state: in a salt it's usually smaller, and in an alloy it also counts how the atoms share the space.", "Our own script averages the atoms' charges, and gives any maximum of the density on a bond between two like atoms of a non-metal or metalloid to those atoms.", "The values leave out spin–orbit coupling.", "The remaining notes are on the crystal's structure and ground state.", "In a crystal of molecules, the gap in r²SCAN+rVV10 was typically 35 to 45% narrower than by G₀W₀ in our tests."], "caution": "The crystal's structure or ground state is in some doubt; see the notes after the results.", "values": {"mean_charges_e": {"C": 0.01, "H": 0.08, "O": -0.61, "N": -0.67, "I": 0.11}, "charges_of_unlike_sites_e": {"C1": -0.03, "C2": -0.04, "C3": -0.04, "C4": -0.02, "C5": 0.0, "C6": 0.0, "C7": -0.03, "C8": -0.25, "C9": -0.01, "C10": -0.01, "C11": 0.06, "C12": -0.05, "C13": -0.01, "C14": 0.46, "C15": -0.04, "C16": -0.04, "C17": -0.04, "C18": -0.01, "C19": 0.34, "H1": 0.07, "H2": 0.08, "H3": 0.09, "H4": 0.06, "H5": 0.06, "H6": 0.06, "H7": 0.05, "H8": 0.11, "H9": 0.04, "H10": 0.11, "H11": 0.14, "H12": 0.06}, "mean_basin_volumes_Å3": {"C": 10.8, "H": 6.5, "O": 16.6, "N": 9.5, "I": 45.8}}, "structure": {"cell": {"a": 7.591, "b": 7.867, "c": 12.563, "beta": 98.53}, "sites": [["C", "2a", -0.0185, 0, 0.2871], ["C", "2a", 0.0928, 0.6698, 0.5653], ["C", "2a", 0.0774, 0.1531, 0.4894], ["C", "2a", 0.1408, 0.5918, 0.6662], ["C", "2a", 0.1564, 0.6129, 0.0476], ["C", "2a", 0.1581, 0.9834, 0.3403], ["C", "2a", 0.1789, 0.723, 0.9661], ["C", "2a", 0.1972, 0.6676, 0.1551], ["C", "2a", 0.2053, 0.0588, 0.4438], ["C", "2a", 0.2425, 0.8898, 0.9879], ["C", "2a", 0.2548, 0.8303, 0.1813], ["C", "2a", 0.2729, 0.0024, 0.9048], ["C", "2a", 0.2788, 0.9456, 0.097], ["C", "2a", 0.2881, 0.8934, 0.2931], ["C", "2a", 0.3332, 0.1648, 0.9276], ["C", "2a", 0.3392, 0.1139, 0.1181], ["C", "2a", 0.3643, 0.2208, 0.0353], ["C", "2a", 0.3805, 0.0323, 0.4974], ["C", "2a", 0.499, 0.9412, 0.4497], ["H", "2a", 0.0567, 0.4374, 0.7898], ["H", "2a", 0.1079, 0.4851, 0.0301], ["H", "2a", 0.1158, 0.21, 0.5682], ["H", "2a", 0.1916, 0.7411, 0.53], ["H", "2a", 0.1475, 0.6827, 0.8829], ["H", "2a", 0.2763, 0.6022, 0.7074], ["H", "2a", 0.249, 0.9576, 0.8222], ["H", "2a", 0.3597, 0.248, 0.863], ["H", "2a", 0.365, 0.1591, 0.2004], ["H", "2a", 0.365, 0.4153, 0.5153], ["H", "2a", 0.4196, 0.0836, 0.5777], ["H", "2a", 0.4108, 0.3493, 0.0531], ["O", "2a", 0.4249, 0.2934, 0.6943], ["N", "2a", 0.4545, 0.8743, 0.3471], ["I", "2a", 0.1675, 0.4939, 0.2784]], "relaxed_in": "r²SCAN+rVV10", "starting_structure": "a measured one from the Crystallography Open Database"}, "ground_state": {"method": "r²SCAN+rVV10", "program": "our DFT code", "energy_above_hull_meV_per_atom": 281, "magnetic_order": "none"}, "notes_on_the_results": {"notes": ["The basins leave out 4% of the cell, where the density is under 0.001 electrons per bohr³.", "The remaining notes are on the crystal's structure and ground state.", "Its volume ends 5% smaller and its cell's a ends 8% shorter than in the measured structure from which it began. The calculation leaves out thermal and zero-point expansion."]}, "run_times": {"this_property": ["Our DFT code, r²SCAN+rVV10 single point with Bader charges (68 atoms, 60 k-points): 91 s on 16 vCPUs (Intel Xeon)."]}}